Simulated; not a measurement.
{"formula": "CsHgPo", "space_group": "Immm", "property": "optical response and colour of a metal", "method": {"name": "r²SCAN+rVV10", "program": "dft", "known_error": "In our tests on 21 metals, its reflectance near 633 nm missed the measured one by 4 percentage points in the median, but by 19 to 28 in copper, TiN and AuAl₂, and in an earlier test by 38 in VN."}, "notes": ["The spectrum is that of independent particles, without local fields or spin–orbit coupling. The free electrons' damping isn't calculated, but taken as 0.1 eV. The transitions between bands are smeared by 0.1 eV, and their lifetimes, which would smooth peaks and dips, are left out.", "A reflectance is a flat surface's at normal incidence, and the colour is that of its mirror reflection in daylight. They and ε are means over polarisations. The film is free-standing and has that mean ε, and the sunlight is AM1.5G. The sphere is far smaller than the wavelength, and a value for a range is a mean over photon energy.", "The remaining notes are on the crystal's structure and ground state.", "Nearly all the compounds of Po from which the hull is built are copies of like elements' compounds, so a missing competing phase is likelier than usual.", "The ground state's two gaps alone don't show whether spin–orbit coupling has inverted the bands."], "caution": "Some of these results are doubtful; see the notes after them.", "values": {"unscreened_plasma_energy_of_free_electrons_eV": null, "polarisation_of_plasmon_and_onset": "none, as they are those of the mean ε", "lowest_plasmon_eV": null, "interband_onset_eV": null, "reflectance_percent": {"450 nm": 33, "550 nm": 27, "633 nm": 29, "650 nm": 29}, "permittivity_at_633_nm": {"ε1": 6.7, "ε2": 6.5}, "interband_ε2": {"0.5 eV": 6.4, "0.75 eV": 4.2, "1 eV": 3.2, "1.25 eV": 3.3, "1.5 eV": 4.8, "2 eV": 6.3, "3 eV": 8.0, "5 eV": 3.6}, "colour_CIELAB": {"L*": 60, "a*": 4, "b*": -6, "C*": 7}, "sunlight_absorbed_by_an_opaque_piece_percent": 71, "daylight_through_a_10_nm_film_percent": 56, "width_of_hyperbolic_range_eV": 0.0, "absorption_of_a_small_sphere_in_water_um2_per_um3": {"400 to 700 nm": 10, "700 to 1350 nm": 3.2}, "mean_interband_ε2_from_800_to_2500_nm": 4.1}, "structure": {"cell": {"a": 4.845, "b": 9.908, "c": 10.479}, "sites": [["Cs", "4g", 0, 0.2285, 0], ["Hg", "4i", 0, 0, 0.3683], ["Po", "4j", 0.5, 0, 0.2079]], "relaxed_in": "r²SCAN+rVV10", "starting_structure": "a guess, made by putting other elements into another crystal's structure, with its cell estimated from like compounds, by learned potentials and a fit to DFT's volumes"}, "ground_state": {"method": "r²SCAN+rVV10", "program": "dft", "energy_above_hull_meV_per_atom": 0, "magnetic_order": "none"}, "notes_on_the_results": {"notes": ["In this method it is a semimetal, whose few free carriers depend on how the Fermi level is smeared. Their plasma energy comes out about 0.6 eV (0.4 along a, 0.0 along b and 1.0 along c), which is too rough to count as a value, and the plasmon gets none either.", "Up to 8 eV, the mean ε₂ of the transitions between bands has local peaks of 6.8 at 1.9 eV, 8.9 at 2.9 eV and 5.0 at 6.8 eV. It is already over 1 at 0.3 eV, the lowest energy that is looked at, so no onset is given.", "At 633 nm, by axis, ε is 7.3 + 13i along a, 6.1 + 0.41i along b and 6.7 + 5.9i along c. Depending on the polarisation, it reflects 41% along a, 18% along b and 28% along c, a contrast of 23 points.", "The absorption of a small sphere of it in water has no strong, clear peak between 0.5 and 5 eV, but rises to 86 μm² per μm³ by 5 eV. The sphere's plasmon needs ε₁ near −3.5 and a small ε₂.", "From 3.69 eV to 6.03 eV, ε₁ is negative for one polarisation and positive for another, and that is the widest of several such stretches. But to count as hyperbolic it has to be larger in size than ε₂ in both, and no such range is 0.05 eV wide. Within that stretch it comes nearest at 5.00 eV, where ε is −3.0 + 3.0i along a, 4.8 + 2.8i along b and 0.52 + 4.9i along c.", "The remaining notes are on the crystal's structure and ground state.", "The ground state's bands, in r²SCAN+rVV10, touch or overlap only slightly, and that functional can close a real gap."]}, "run_times": {"this_property": ["r²SCAN+rVV10 single point with independent-particle optics (6 atoms, 144 k-points, 66 empty bands, k·p interpolation between the k-points): 36 min on 4 vCPUs (Intel Xeon)."]}}